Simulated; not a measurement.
{"formula": "La4GeSb2Se", "space_group": "P2/m", "property": "band gap", "method": {"name": "HSE06, without phonons or spin–orbit coupling, but for the values that name the coupling", "program": "dft", "known_error": "In our tests HSE06 closed several narrow gaps, of up to 0.3 eV, and an optical one of 0.75 eV. A zero can also be false where the real crystal has a lower symmetry."}, "notes": ["The calculation keeps the crystal's symmetry, so it could miss a gap that needs orbitals or charges to order, or atoms to pair."], "values": {"band_gap_eV": 0.0, "band_gap_with_spin_orbit_eV": 0.0}, "structure": {"cell": {"a": 7.77, "b": 4.494, "c": 7.799, "beta": 109.35}, "sites": [["La", "2m", 0.2469, 0, 0.7604], ["La", "2n", 0.2421, 0.5, 0.2369], ["Ge", "1a", 0, 0, 0], ["Sb", "1f", 0, 0.5, 0.5], ["Sb", "1g", 0.5, 0, 0.5], ["Se", "1e", 0.5, 0.5, 0]], "relaxed_in": "r²SCAN+rVV10", "starting_structure": "a calculated one from the Alexandria database"}, "ground_state": {"method": "r²SCAN+rVV10", "program": "dft", "energy_above_hull_meV_per_atom": 19, "band_gap_eV": 0.0, "band_gap_with_spin_orbit_eV": 0.0, "magnetic_order": "none"}, "notes_on_the_results": {"notes": ["When HSE06 is made self-consistent with spin–orbit coupling, any gap is still under 0.05 eV."]}, "run_times": {"this_property": ["HSE06 single point with band energies (8 atoms, 54 k-points, bands at 6 k-points): 30 s on 16 vCPUs (AMD EPYC).", "HSE06+SOC single point with band energies (8 atoms, 54 k-points, bands at 2 k-points): 1.8 min on 32 vCPUs (AMD EPYC).", "Together these used 64 vCPU-minutes."]}}